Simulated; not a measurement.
{"series": "The resistivity of foreign atoms on the Al site 2d of Al5W", "what_changes": "the foreign element", "about": "These values are gathered from the members' own records, and the series may have further members that aren't given here. A pair of members is compared in the methods that have both. The methods disagree on it if two put it in opposite orders, each by more than any stated margin, and it's otherwise too close to tell if one is within that margin. Signs are counted likewise. A percentage is null where the mean size is within the margin. Agreement between methods doesn't show that they're right.", "quantities": [{"quantity": "the added resistivity in the dilute limit, in µΩ·cm per at.%, as a mean over directions", "methods_and_checks": ["The cold residual resistivity of a lone relaxed defect, by plane-wave PAW DFT, with no spin–orbit coupling. This method passed its lab check on elemental metals. The main method differed from the measured residual resistivities of 67 solutes and vacancies, in 12 elemental metals, by 30% on average, where our limit for passing is 35%. The 6 vacancies were off by a factor of 1.6 on average (5 too high), and the 12 solutes in cobalt by a factor of 1.6 on average (11 too low). The worst was a magnetic solute, too low by a factor of 4.9 in r²SCAN, but within a quarter in three other functionals. The main method differed from 6 less certain values, among them Ru's only two, by a factor of 2.3 on average. We found no measurement for Rh, Ir or a compound."], "members": [{"member": "C bound to a vacancy on the Al site 2d", "note": "Defects add very much in this crystal, as they do in semimetals. The value is only the slope at vanishing concentration, with the pure, cold crystal's Fermi level. A whole at.% would shift and blur the bands, and may add far less, as it may at room temperature.", "r²SCAN": 50.7, "PBEsol": 50.6, "RPBE": 51.2, "LAK": 50.2}, {"member": "N beside a vacancy on the Al site 2d", "note": "Defects add very much in this crystal, as they do in semimetals. The value is only the slope at vanishing concentration, with the pure, cold crystal's Fermi level. A whole at.% would shift and blur the bands, and may add far less, as it may at room temperature. In r²SCAN it lies 0.6 eV above two separate defects, N between the sites and a vacancy on the Al site 2d, so it's probably only metastable against parting into those.", "r²SCAN": 56.2, "PBEsol": 55.8, "RPBE": 57.0, "LAK": 55.6}, {"member": "O in a hole 2.2 Å from a vacancy on the Al site 2d", "note": "Defects add very much in this crystal, as they do in semimetals. The value is only the slope at vanishing concentration, with the pure, cold crystal's Fermi level. A whole at.% would shift and blur the bands, and may add far less, as it may at room temperature. In r²SCAN it lies 0.9 eV above two separate defects, O between the sites and a vacancy on the Al site 2d, so it's probably only metastable against parting into those.", "r²SCAN": 51.3, "PBEsol": 53.2, "RPBE": 53.6, "LAK": 49.6}, {"member": "Cl", "note": "Defects add very much in this crystal, as they do in semimetals. The value is only the slope at vanishing concentration, with the pure, cold crystal's Fermi level. A whole at.% would shift and blur the bands, and may add far less, as it may at room temperature.", "r²SCAN": 56.9, "PBEsol": 56.8, "RPBE": 57.6, "LAK": 54.8}], "agreement": {"margin": 0.1, "all methods": {"on_each_member's_sign": {"agree": 4, "disagree": 0}, "on_each_pair's_order": {"agree": 4, "disagree": 2}}, "PBEsol against r²SCAN": {"on_each_member's_sign": {"agree": 4, "disagree": 0}, "on_each_pair's_order": {"agree": 6, "disagree": 0}, "mean_difference": 0.325, "mean_absolute_difference_as_percent_of_the_mean_size": 1.2, "mean_absolute_difference_in_changes_between_members_as_percent_of_their_mean_size": 29.4}, "RPBE against r²SCAN": {"on_each_member's_sign": {"agree": 4, "disagree": 0}, "on_each_pair's_order": {"agree": 6, "disagree": 0}, "mean_difference": 1.08, "mean_absolute_difference_as_percent_of_the_mean_size": 2.0, "mean_absolute_difference_in_changes_between_members_as_percent_of_their_mean_size": 23.4}, "LAK against r²SCAN": {"on_each_member's_sign": {"agree": 4, "disagree": 0}, "on_each_pair's_order": {"agree": 4, "disagree": 2}, "mean_difference": -1.22, "mean_absolute_difference_as_percent_of_the_mean_size": 2.3, "mean_absolute_difference_in_changes_between_members_as_percent_of_their_mean_size": 25.1}}}]}